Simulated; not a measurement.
{"formula": "C9H8F7NSi", "space_group": "P-1", "property": "effective masses", "method": {"name": "r²SCAN+rVV10 without spin–orbit coupling or phonons, as the bare bands' conductivity masses, averaged over each edge's carriers at 300 K", "program": "The DFT code and BoltzTraP2 26.3.1"}, "notes": ["A carrier's mass is the harmonic mean over directions.", "The distance to the next band is the least at one k-point, among the states within 0.1 eV of the edge.", "A density-of-states mass gives the effective density of states at 300 K, and can lie under the conductivity mass where a band isn't parabolic.", "Values are capped at 50 mₑ. A heavier mass is only rough, and the interpolation's noise can make it far too light.", "Coordinates of k are in the reciprocal axes of the conventional cell.", "The remaining notes are on the crystal's structure and ground state.", "In a crystal of molecules, the gap in r²SCAN+rVV10 was typically 35 to 45% narrower than by G₀W₀ in our tests."], "caution": "The crystal's structure or ground state is in some doubt; see the notes after the results.", "structure": {"cell": {"a": 5.382, "b": 10.88, "c": 9.993, "alpha": 69.49, "beta": 81.95, "gamma": 74.74}, "sites": [["N", "2i", 0.215, 0.4449, 0.3305], ["H", "2i", -0.1553, 0.6742, 0.4579], ["H", "2i", 0.119, 0.4544, 0.7835], ["H", "2i", -0.022, 0.7156, 0.5852], ["H", "2i", 0.0961, 0.4333, 0.1392], ["H", "2i", 0.1282, 0.5665, 0.5409], ["H", "2i", 0.4441, 0.2708, 0.2851], ["H", "2i", 0.5598, 0.3171, 0.4144], ["H", "2i", 0.587, 0.4115, 0.2312], ["Si", "2i", 0.2057, 0.6561, 0.0822], ["C", "2i", -0.0567, 0.6319, 0.558], ["C", "2i", -0.0009, 0.0014, 0.7115], ["C", "2i", 0.0864, 0.5061, 0.1949], ["C", "2i", 0.1015, 0.1082, 0.8624], ["C", "2i", 0.1271, 0.7929, 0.1636], ["C", "2i", 0.2312, 0.9018, 0.3172], ["C", "2i", 0.1671, 0.0063, 0.802], ["C", "2i", 0.2885, 0.8008, 0.256], ["C", "2i", 0.4641, 0.3566, 0.314], ["F", "2i", 0.0787, 0.7167, 0.9315], ["F", "2i", 0.0569, 0.9053, 0.6523], ["F", "2i", 0.2695, 0.1083, 0.9493], ["F", "2i", 0.3938, 0.9078, 0.4026], ["F", "2i", 0.3873, 0.9132, 0.8318], ["F", "2i", 0.5105, 0.7079, 0.2892], ["F", "2i", 0.4907, 0.3759, 0.9518]], "relaxed_in": "r²SCAN+rVV10", "starting_structure": "a measured one from the Crystallography Open Database"}, "values": {"electron_mass_mₑ": 8.1, "electron_masses_by_direction_mₑ": {"at 4° from a": 4.1, "at 8° from [1−1−1]": 9.7, "at 12° from [01−1]": 46}, "electron_density_of_states_mass_mₑ": 6.7, "effective_density_of_conduction_states_at_300_K_per_cm3": 4.3e+20, "conduction_bottom_at": "zone-boundary point k = (0.5, 0.5, 0.5)", "distance_to_the_next_conduction_band_eV": 0.01, "hole_mass_mₑ": 19, "hole_masses_by_direction_mₑ": {"at 4° from a": 8.7, "at 15° from c": 30, "at 8° from the normal to the ac plane": "over 50"}, "hole_density_of_states_mass_mₑ": 9.9, "effective_density_of_valence_states_at_300_K_per_cm3": 7.8e+20, "valence_top_at": "zone-boundary point k = (0, 0.5, 0.5)", "distance_to_the_next_valence_band_eV": 0.15}, "ground_state": {"method": "r²SCAN+rVV10", "program": "dft", "energy_above_hull_meV_per_atom": 443, "magnetic_order": "none"}, "notes_on_the_results": {"notes": ["Holes, whose edge lies at the zone-boundary point k = (0, 0.5, 0.5): 8.68 mₑ at 4° from a, 29.6 at 15° from c and 110 at 8° from the normal to the ac plane, with a harmonic mean of 19.0. Their density-of-states mass, with all bands and valleys, is 9.86 mₑ. At the edge's own wavevector, the next band lies 0.20 eV lower. Among the states within 0.1 eV of the edge, that vertical distance falls to about 0.15 eV.", "The remaining notes are on the crystal's structure and ground state.", "The crystal's relaxation moved far from the starting structure.", "Its volume ends 11% smaller and its cell's a ends 9% shorter than in the measured structure from which it began. The calculation leaves out thermal and zero-point expansion."], "on_the_method": {"known_error": "We have no test on crystals of molecules or on bands as narrow as its electrons' and holes', whose masses depend strongly on the functional, and whose real carriers often hop as small polarons."}}, "run_times": {"this_property": ["r²SCAN+rVV10 single point with band energies, 4 runs (52 atoms, 24 k-points): from 50 s (bands at 58 k-points) to 81 s (bands at 240 k-points) on 16 vCPUs (Intel Xeon), summing to 4.7 min.", "BoltzTraP2, band interpolation and Boltzmann transport (52 atoms, 5 bands, 258 irreducible k-points): 3 s on 4 vCPUs (AMD EPYC).", "Together these used 76 vCPU-minutes."]}}